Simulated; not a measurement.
{"formula": "InAl3P4", "space_group": "P-43m", "property": "a calculation that gave no result", "of": {"calculation": "a search for hops in a learned potential", "settings": {"ion": "P", "by": "interstitial"}}, "method": {"name": "a search for hops in a learned potential, for the crystal as relaxed in r²SCAN", "program": "UPET 0.3.1, and the DFT code"}, "notes": ["The remaining notes are on the crystal's structure and ground state.", "The gap in r²SCAN is typically 20 to 30% too narrow, by our tests."], "structure": {"cell": {"a": 5.58}, "sites": [["In", "1a", 0, 0, 0], ["Al", "3c", 0, 0.5, 0.5], ["P", "4e", 0.261, 0.261, 0.261]], "relaxed_in": "r²SCAN", "starting_structure": "an ordered model of a disordered alloy, made by putting other elements into a structure from the Materials Project or the Crystallography Open Database and relaxing it with the learned potential PET-OMat"}, "ground_state": {"method": "r²SCAN", "program": "dft", "energy_above_hull_meV_per_atom": 12, "magnetic_order": "none"}, "notes_on_the_results": {"notes": ["No barrier is given for interstitial P, since the search in the learned potential failed to reach the saddle of a hop that may decide the barrier, and a second search, in PET-OMat, gave no sound path either. So DFT had no sound path to calculate. The search ran in the learned potential PET-MAD, in a supercell of 64 atoms that repeats every 11.2 Å, with the crystal's lattice held. The interstitial and its saddles were then relaxed again in a cell of 256 atoms (19.3 Å), whose energies are given. The potential has no notion of charge. The interstitial can rest in several forms. Form A is at (0.20, 0.40, 0.60), with 1 Al at 2.23 Å, 2 more Al at 2.98 Å, 1 In at 3.29 Å and 2 P at 2.21 Å (1 atom of Al has moved 1.0 Å). Form B, which is 0.30 eV higher, is a pair of P atoms 2.12 Å apart that share one P site. Form C, which is 0.67 eV higher, is a pair of P atoms 2.13 Å apart that share one P site. Form D, which is 0.78 eV higher, is at (0.08, 0.29, 0.63), with 1 Al at 2.20 Å and 1 In at 2.91 Å. Energies are counted from the interstitial's lowest form. The interstitial's lowest hops are one from form A to form B, in which 2 atoms move together, by 1.64 and 1.11 Å, with its saddle at 0.60 eV; one from form A to form C, in which 2 atoms move together, by 1.33 and 1.22 Å, at 0.72 eV; one from form B to form C, of 1.45 Å, at 0.75 eV; one from form C to form C, of 1.72 Å along ⟨110⟩, at 0.76 eV; one from form A to form A, of 1.59 Å along ⟨110⟩, at 0.77 eV. Of 27 candidate hops, 12 were followed to a saddle. As the potential relaxes them, without DFT, the hops that it followed to a saddle cross the crystal in all three directions at 0.94 eV, which is at best an upper limit. That figure doesn't count as a value. As the potential relaxes it, a form of the interstitial has equivalent places 0.6 Å apart, which the search counts as one. No saddle was sought for the step between them, so if the path needs that step, the barrier may be higher. Halfway along, and roughly relaxed by the potential in the smaller cell, one hop whose saddle wasn't reached lies at 0.45 eV. The search broke down there, so that is no result. Its band had its highest image at 8.58 eV when given up, which is no result either. The search was then repeated with PET-OMat as the potential. As the potential relaxes them, without DFT, the hops that it followed to a saddle cross the crystal in all three directions at 0.79 eV, which is at best an upper limit. That figure doesn't count as a value. Halfway along, and roughly relaxed by the potential in the smaller cell, one hop whose saddle wasn't reached lies at 0.20 eV (though its saddle is probably over 0.31). The search broke down there, so that is no result. Its band had its highest image at 2.01 eV when given up, which is no result either. Every barrier, place, length and energy here, but the perfect crystal's, comes from structures that the learned potential relaxed and DFT didn't. Fixed settings of the search for hops, unless a run says otherwise: BFGS relaxes the defect's forms to 0.015 eV/Å or for 150 steps, whichever comes first. A band starts with 5 to 9 images between its ends, and has springs of 1 eV/Å² and the improved tangent. FIRE moves it to 0.3 eV/Å or for 25 steps, and then, with its top image climbing and looser limits for the others, to 0.04 eV/Å or for 80 steps. A band that passes a resting place is split there. A top image that hasn't settled is then moved on its own, by BFGS. A hop is given up if its ends relax to other places, if over 0.12 eV/Å is left on its top image, or if an atom jumps over 2.2 Å between images. In a larger cell BFGS relaxes each form and saddle to 0.01 eV/Å or for 110 steps, with a saddle kept from moving along its band. Any band still running 120 minutes into the search is stopped, and so is any relaxation at 180 minutes. Within one search, any second potential only recalculates the energies, with no atom moved, and its figures aren't given here."]}, "run_times": {"this_calculation": ["The learned potential PET-MAD, relaxations and nudged elastic bands for an interstitial's hops (65 atoms, at least 12 paths, minima and saddles relaxed again with 257 atoms): 22 min on 16 vCPUs (Intel Xeon).", "The learned potential PET-OMat, relaxations and nudged elastic bands for an interstitial's hops (65 atoms, at least 12 paths, minima and saddles relaxed again with 257 atoms): 43 min on 16 vCPUs (Intel Xeon).", "Together these used 17 vCPU-hours."]}}